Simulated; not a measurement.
{"material": "amorphous SiO₂/largely crystalline HfO₂ with an oxide layer of 50% B and 50% Ce", "family": "dipole layers between amorphous silica and largely crystalline hafnia", "design": {"dopant": "B", "codopant": "Ce", "share": 50}, "added_cations_1e14_per_cm2": {"B": 3.63, "Ce": 3.63}, "method": "Learned potentials made this structure. NEP89 quenched the two films, and PET-MAD relaxed them, and then, with every mass set to 25 u, melted the middle of the stack at 5000 K, held it at 3200 K for 4.5 ps, cooled it to 1400 K in 9 ps and then to 100 K, and relaxed it. r²SCAN at 500 eV (PAW, Γ point, dipole correction) then relaxed it for up to 12 steps, towards 0.12 eV/Å. Atoms tagged 0 stayed where the potentials put them, and those tagged 2 moved as one body. The undoped stacks' and crystalline oxides' values were calculated beforehand in the DFT code, with the same PAW files. A threshold shift is the vacuum step of a blank, which is the same stack with a layer of HfO₂, less this stack's.", "check_against_measurements": "This method missed its check: for six elements, differences between mean shifts were 0.32 V off, where 0.25 was allowed and predicting no change gives 0.44. That supports a large change's direction, and not its size. The other quantities are unchecked. No measured shift was compared for B. No measured shift was compared for Ce.", "limits": "There is no silicon channel, gate metal or fixed charge, and the layer was put at the interface by hand. The potentials have no explicit long-range electrostatics. PET-MAD's energies favour large dipoles more than r²SCAN's do, so it probably exaggerates differences between layers. The slab's free faces can set its gap. The melt's height is fixed by an assumed volume for each oxide, which the added thickness mostly repeats.", "note": "This is one small glass. Its step scatters from glass to glass by 0.6 to 1.2 V, depending on the layer, so only the mean of many is a prediction. A state's shares are as the DFT code divides it among the atoms, and another division would give other shares.", "zero_of_the_shifts": "The blank only adds HfO₂ to HfO₂, which should shift nothing, yet its vacuum step lies 0.26 ± 0.05 V from that of the stack with no layer, for an unknown cause. So the zero of these shifts is unsure by about that much, and those from the blank were mostly more negative than the measured ones.", "threshold_shift_of_all_cells_V": {"mean": -0.518, "standard_error": 0.064, "cells": 124, "mean_from_the_stack_with_no_layer": -0.257}, "r2SCAN": {"vacuum_step_hafnia_less_silica_eV": -1.269, "slab_gap_eV": 1.556, "highest_filled_state_shares": {"O": 0.95, "Si": 0.0, "Hf": 0.05, "B": 0.0, "Ce": 0.0}, "lowest_empty_state_shares": {"O": 0.04, "Si": 0.0, "Hf": 0.0, "B": 0.0, "Ce": 0.96}, "threshold_shift_V": 0.319, "largest_force_left_eV_per_angstrom": 0.106, "dopants": {"B": {"effective_coordination_number": 2.99, "oxygen_bond_angstrom": 1.374, "share_of_its_oxygens_on_Si": 0.27, "share_of_its_oxygens_on_Hf": 0.18}, "Ce": {"effective_coordination_number": 4.65, "oxygen_bond_angstrom": 2.216, "share_of_its_oxygens_on_Si": 0.32, "share_of_its_oxygens_on_Hf": 0.42}}, "Si_O_Si_bridges": 43, "oxygens_on_one_Si": 10, "O_O_bonds": 0}, "structure_from_the_learned_potentials": {"cell_angstrom": [10.5, 10.5, 29.0], "elements": "O O O O Si O O Si O O O Si O O Si O O Si O O O O O O O O O O Si O Si O Si O O Si O Si O O O O Si O Si O O Si O O Si Si Si O O Si O O O O O Si Si O Si Si O Si Si Si O O O O O O O O O O Hf Hf Hf Hf Hf O Hf O O Hf Hf O O O O O O O O Hf O O O Hf Hf O Hf O O Hf Hf O Hf O O Hf O O O O O O Hf O O Hf Hf Hf O O Hf Hf Hf O Hf O O O O O O O O O B O O O O O O O O O Ce O O B Ce B Ce O O O Ce B", "tags": "0100001010110000100011001011011001110111011010101010100011111110001101102121212122212111221212222211221212211112222121111221121121112222111112211111111111111111111111", "positions_angstrom": [[1.927, 1.31, 7.736], [6.136, 0.518, 11.639], [3.949, 4.829, 5.964], [0.362, 1.265, 5.615], [1.901, 1.433, 6.103], [4.692, 8.739, 5.48], [6.478, 7.072, 11.886], [2.369, 4.428, 6.094], [0.949, 2.497, 9.75], [0.579, 6.617, 7.538], [8.07, 9.287, 12.49], [5.261, 6.493, 12.812], [9.398, 4.539, 7.315], [5.057, 4.369, 8.165], [8.849, 8.543, 6.16], [2.846, 0.21, 5.588], [1.991, 8.434, 11.123], [0.757, 1.27, 8.852], [10.086, 7.746, 5.439], [2.122, 8.178, 5.959], [0.45, 0.105, 11.925], [8.844, 5.85, 11.972], [7.41, 8.107, 5.527], [7.438, 3.297, 8.541], [5.42, 2.658, 10.162], [5.612, 6.641, 6.774], [4.522, 8.229, 9.905], [1.928, 2.622, 13.695], [5.364, 5.053, 6.734], [10.21, 2.926, 11.84], [2.936, 2.878, 12.429], [6.166, 9.104, 7.598], [8.04, 3.655, 7.064], [2.1, 3.932, 11.463], [10.417, 2.992, 15.487], [8.673, 8.325, 9.359], [9.86, 1.13, 8.047], [0.781, 9.483, 10.769], [3.587, 1.589, 11.589], [0.187, 4.896, 9.714], [2.357, 2.89, 5.541], [7.618, 9.473, 9.891], [7.53, 6.125, 11.053], [6.804, 4.389, 6.253], [0.668, 3.686, 10.747], [1.598, 4.3, 7.55], [4.083, 9.202, 12.48], [5.981, 8.136, 6.291], [8.652, 0.989, 11.149], [1.528, 5.65, 5.34], [4.961, 1.21, 10.715], [9.491, 1.085, 6.46], [6.122, 3.832, 9.332], [8.904, 10.156, 6.008], [3.611, 9.394, 7.786], [0.962, 7.053, 6.021], [4.167, 3.702, 13.015], [10.018, 8.536, 10.303], [8.034, 6.898, 9.719], [1.146, 10.357, 9.5], [6.643, 4.898, 10.438], [7.563, 10.303, 11.311], [3.628, 8.18, 11.308], [8.875, 8.168, 7.734], [4.966, 9.235, 8.677], [0.256, 5.11, 8.053], [3.896, 6.667, 11.915], [1.272, 3.66, 14.843], [3.306, 9.262, 6.187], [9.855, 1.341, 12.185], [4.926, 0.211, 9.439], [8.444, 2.309, 6.24], [2.597, 6.613, 23.598], [2.557, 0.266, 19.95], [2.593, 1.364, 23.601], [0.75, 3.082, 18.064], [6.095, 9.053, 23.657], [6.204, 5.112, 16.235], [4.342, 1.403, 21.647], [4.329, 0.102, 18.014], [9.596, 5.242, 22.127], [4.345, 2.656, 23.231], [0.846, 7.905, 23.229], [9.638, 4.269, 18.423], [7.844, 7.906, 23.228], [2.115, 9.512, 15.986], [0.906, 6.893, 19.473], [9.567, 0.239, 19.978], [7.844, 1.406, 21.646], [0.845, 2.655, 23.23], [0.868, 1.724, 19.578], [2.596, 9.054, 23.66], [5.324, 8.534, 16.65], [0.847, 4.127, 21.841], [0.841, 1.404, 21.645], [2.595, 3.805, 23.658], [9.594, 6.61, 23.599], [7.842, 6.655, 21.644], [2.665, 2.784, 19.612], [2.413, 9.679, 18.097], [6.093, 6.612, 23.599], [9.595, 3.801, 23.652], [5.976, 8.017, 19.447], [2.597, 10.492, 22.132], [9.639, 9.484, 18.282], [6.095, 1.363, 23.601], [6.095, 5.242, 22.128], [6.139, 2.757, 19.667], [9.556, 8.019, 19.74], [7.849, 6.93, 19.484], [4.374, 1.641, 19.441], [7.845, 9.379, 21.841], [6.095, 10.492, 22.131], [9.596, 9.05, 23.652], [6.096, 3.804, 23.656], [7.873, 1.688, 19.514], [4.343, 6.653, 21.642], [0.75, 5.058, 14.107], [7.884, 8.304, 17.781], [9.56, 2.822, 19.888], [6.146, 5.469, 19.903], [4.345, 4.126, 21.842], [4.345, 7.904, 23.229], [7.945, 0.329, 17.941], [4.44, 3.002, 17.85], [7.845, 2.656, 23.229], [6.207, 9.585, 18.176], [6.082, 4.243, 18.124], [4.345, 9.377, 21.842], [2.568, 5.55, 20.001], [2.59, 4.169, 17.995], [4.328, 6.72, 19.568], [9.597, 10.492, 22.129], [0.849, 9.378, 21.842], [2.595, 5.241, 22.129], [7.844, 4.128, 21.84], [6.148, 0.241, 19.936], [0.776, 0.397, 18.078], [5.955, 5.092, 13.289], [0.805, 8.34, 18.035], [7.984, 3.073, 17.854], [9.595, 1.36, 23.602], [0.844, 6.653, 21.644], [9.605, 5.526, 20.018], [0.808, 9.199, 15.526], [2.339, 3.971, 16.017], [10.133, 9.774, 16.072], [6.982, 1.308, 15.568], [0.822, 5.552, 18.027], [6.152, 2.943, 14.153], [4.276, 5.521, 18.013], [6.713, 9.196, 14.475], [2.879, 8.055, 19.264], [9.36, 1.204, 13.699], [4.434, 9.411, 14.619], [0.685, 8.287, 14.493], [5.026, 7.226, 14.242], [5.96, 1.732, 14.776], [9.066, 1.403, 15.764], [5.411, 3.864, 13.509], [6.774, 6.968, 15.889], [4.834, 0.973, 14.624], [8.354, 7.576, 14.182], [8.013, 5.651, 17.971], [10.298, 6.728, 13.326], [7.698, 8.717, 13.691]]}, "structure_after_r2SCAN": {"cell_angstrom": [10.5, 10.5, 29.0], "elements": "O O O O Si O O Si O O O Si O O Si O O Si O O O O O O O O O O Si O Si O Si O O Si O Si O O O O Si O Si O O Si O O Si Si Si O O Si O O O O O Si Si O Si Si O Si Si Si O O O O O O O O O O Hf Hf Hf Hf Hf O Hf O O Hf Hf O O O O O O O O Hf O O O Hf Hf O Hf O O Hf Hf O Hf O O Hf O O O O O O Hf O O Hf Hf Hf O O Hf Hf Hf O Hf O O O O O O O O O B O O O O O O O O O Ce O O B Ce B Ce O O O Ce B", "tags": "0100001010110000100011001011011001110111011010101010100011111110001101102121212122212111221212222211221212211112222121111221121121112222111112211111111111111111111111", "positions_angstrom": [[1.927, 1.31, 7.736], [6.192, 0.55, 11.602], [3.949, 4.829, 5.964], [0.362, 1.265, 5.615], [1.901, 1.433, 6.103], [4.692, 8.739, 5.48], [6.49, 7.104, 11.806], [2.369, 4.428, 6.094], [0.942, 2.506, 9.732], [0.579, 6.617, 7.538], [8.175, 9.365, 12.39], [5.26, 6.464, 12.676], [9.398, 4.539, 7.315], [5.057, 4.369, 8.165], [8.849, 8.543, 6.16], [2.846, 0.21, 5.588], [1.968, 8.422, 11.098], [0.757, 1.27, 8.852], [10.086, 7.746, 5.439], [2.122, 8.178, 5.959], [0.451, 0.158, 11.884], [8.842, 5.827, 11.901], [7.41, 8.107, 5.527], [7.438, 3.297, 8.541], [5.421, 2.658, 10.153], [5.612, 6.641, 6.774], [4.51, 8.173, 9.837], [1.845, 2.631, 13.589], [5.364, 5.053, 6.734], [10.212, 3.003, 11.779], [2.936, 2.867, 12.383], [6.166, 9.104, 7.598], [8.04, 3.655, 7.064], [2.16, 3.936, 11.384], [10.435, 3.35, 15.441], [8.68, 8.33, 9.343], [9.86, 1.13, 8.047], [0.778, 9.502, 10.755], [3.587, 1.579, 11.555], [0.216, 4.939, 9.708], [2.357, 2.89, 5.541], [7.632, 9.492, 9.836], [7.528, 6.122, 10.995], [6.804, 4.389, 6.253], [0.708, 3.722, 10.707], [1.598, 4.3, 7.55], [4.124, 9.198, 12.333], [5.981, 8.136, 6.291], [8.695, 1.044, 11.001], [1.528, 5.65, 5.34], [4.974, 1.21, 10.71], [9.491, 1.085, 6.46], [6.116, 3.827, 9.314], [8.904, 10.156, 6.008], [3.611, 9.394, 7.786], [0.962, 7.053, 6.021], [4.136, 3.662, 13.057], [10.017, 8.528, 10.322], [8.051, 6.899, 9.679], [1.147, 10.346, 9.475], [6.629, 4.916, 10.388], [7.61, 10.361, 11.225], [3.615, 8.153, 11.221], [8.875, 8.168, 7.734], [4.966, 9.235, 8.677], [0.256, 5.11, 8.053], [3.876, 6.641, 11.821], [1.324, 3.816, 14.669], [3.306, 9.262, 6.187], [9.862, 1.417, 12.068], [4.925, 0.189, 9.456], [8.444, 2.309, 6.24], [2.936, 6.64, 23.148], [2.907, 0.305, 19.521], [2.932, 1.391, 23.151], [1.165, 3.172, 17.722], [6.433, 9.08, 23.206], [6.569, 4.957, 15.787], [4.68, 1.43, 21.196], [4.635, 0.172, 17.566], [9.934, 5.269, 21.676], [4.684, 2.684, 22.781], [1.185, 7.932, 22.778], [9.988, 4.312, 17.892], [8.182, 7.933, 22.778], [2.348, 9.603, 15.578], [1.218, 6.934, 19.02], [9.885, 0.278, 19.543], [8.183, 1.433, 21.196], [1.184, 2.682, 22.779], [1.21, 1.782, 19.163], [2.934, 9.081, 23.21], [5.426, 8.455, 16.461], [1.185, 4.154, 21.39], [1.18, 1.432, 21.194], [2.934, 3.832, 23.208], [9.932, 6.637, 23.148], [8.181, 6.682, 21.194], [3.022, 2.829, 19.256], [2.736, 9.726, 17.724], [6.432, 6.639, 23.148], [9.934, 3.828, 23.202], [6.322, 8.074, 19.068], [2.936, 10.519, 21.682], [9.96, 9.524, 17.849], [6.433, 1.39, 23.151], [6.433, 5.269, 21.677], [6.475, 2.788, 19.225], [9.884, 8.052, 19.287], [8.182, 6.958, 19.059], [4.692, 1.684, 19.014], [8.183, 9.406, 21.39], [6.434, 10.519, 21.681], [9.934, 9.077, 23.202], [6.434, 3.831, 23.205], [8.213, 1.721, 19.11], [4.681, 6.68, 21.191], [0.86, 5.173, 13.824], [8.165, 8.351, 17.362], [9.878, 2.87, 19.388], [6.465, 5.51, 19.487], [4.683, 4.154, 21.391], [4.683, 7.931, 22.778], [8.282, 0.379, 17.522], [4.725, 3.078, 17.446], [8.184, 2.684, 22.779], [6.51, 9.628, 17.765], [6.394, 4.264, 17.731], [4.684, 9.404, 21.392], [2.916, 5.573, 19.495], [2.944, 4.251, 17.644], [4.681, 6.808, 19.124], [9.935, 10.519, 21.679], [1.187, 9.405, 21.392], [2.934, 5.268, 21.678], [8.183, 4.155, 21.389], [6.472, 0.273, 19.488], [1.119, 0.451, 17.684], [5.954, 5.042, 13.045], [1.136, 8.398, 17.595], [8.306, 3.062, 17.383], [9.934, 1.387, 23.151], [1.183, 6.68, 21.194], [9.932, 5.55, 19.535], [1.014, 9.328, 15.156], [2.536, 4.137, 15.676], [10.379, 9.917, 15.709], [6.915, 1.315, 15.454], [1.103, 5.648, 17.546], [6.273, 2.856, 13.821], [4.708, 5.63, 17.539], [6.815, 9.18, 14.355], [3.182, 8.1, 18.88], [9.302, 1.34, 13.561], [4.524, 9.419, 14.451], [0.868, 8.399, 14.136], [5.071, 7.183, 14.112], [5.976, 1.714, 14.552], [9.042, 1.611, 15.584], [5.449, 3.812, 13.326], [6.87, 6.906, 15.621], [4.828, 1.004, 14.382], [8.526, 7.641, 14.024], [8.26, 5.672, 17.535], [10.391, 6.838, 13.04], [7.825, 8.762, 13.573]]}, "run_times": ["melt and quench of 2 cells with the learned potential PET-MAD, 64 runs (166 atoms): 3,548 to 6,232 s each on 4 vCPUs (AMD EPYC, Intel Xeon).", "r²SCAN relaxation, 127 runs (166 atoms): 503 to 9,206 s each on 16 vCPUs (AMD EPYC, Intel Xeon).", "HSE06 single point, 4 runs (166 atoms): 653 to 1,732 s each on 16 vCPUs (AMD EPYC, Intel Xeon)."]}